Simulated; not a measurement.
{"formula": "Cs2Mg2BiSb", "space_group": "P4mm", "property": "refractive index and optical absorption", "method": {"name": "r²SCAN with spin–orbit coupling, by independent particles, with the shift that would give HSE06's gap without the coupling, and without excitons, local fields or phonons", "program": "dft", "known_error": "In our tests it missed 15 measured gaps of compounds of Tl, Pb or Bi by 0.4 eV on average, mostly too low, and eight refractive indices were 4% too high."}, "notes": ["Each transition is smeared by 0.1 eV, which limits how well an onset is placed.", "The remaining notes are on the crystal's structure and ground state.", "The ground state's two gaps alone don't show whether spin–orbit coupling has inverted the bands.", "Without spin–orbit coupling, the gap in r²SCAN+rVV10 of a compound of Pb, Bi or Po can be far wider than the real one, as it is in PbTe and Bi₂Te₃.", "With spin–orbit coupling a gap in r²SCAN+rVV10 is usually too narrow, unless the bands are inverted, so it needn't be nearer the real one than the gap without."], "caution": "Some of these results are doubtful; see the notes after them.", "values": {"refractive_index_at_long_wavelengths": 2.83, "electronic_permittivity": 8.03, "refractive_index_at_589_nm": 3.49, "refractive_index_at_589_nm_by_polarisation": {"across c": 3.58, "along c": 3.33}, "birefringence_at_long_wavelengths": 0.149, "birefringence_at_589_nm": 0.248, "abbe_number": null, "onset_of_direct_absorption_at_1_per_μm_eV": 1.41, "onset_above_band_gap_eV": 0.6, "onset_of_direct_absorption_at_10_per_μm_eV": 2.22, "direct_absorption_at_589_nm_per_μm": 6.5, "efficiency_of_an_ideal_solar_cell_0.5_μm_thick_by_direct_absorption_percent": 16.4}, "structure": {"cell": {"a": 4.952, "c": 8.952}, "sites": [["Cs", "1a", 0, 0, 0], ["Cs", "1b", 0.5, 0.5, 0.2835], ["Mg", "2c", 0.5, 0, 0.6463], ["Bi", "1a", 0, 0, 0.46], ["Sb", "1b", 0.5, 0.5, 0.8235]], "relaxed_in": "r²SCAN+rVV10", "starting_structure": "a calculated one from the Open Quantum Materials Database"}, "ground_state": {"method": "r²SCAN+rVV10", "program": "dft", "energy_above_hull_meV_per_atom": 1, "magnetic_order": "none"}, "notes_on_the_results": {"notes": ["Every transition is moved up by 0.15 eV, which without the coupling would make the least direct gap 1.33 eV, as in HSE06. The coupling narrows r²SCAN's least direct gap by 0.41 eV, to 0.76 eV, which the shift makes 0.91 eV. It narrows r²SCAN's band gap by 0.42 eV, and the same change turns the 1.23 eV in HSE06 into 0.81 eV.", "Direct absorption that is under 1 per μm, but can still matter in a thick piece, begins at the least direct gap of 0.91 eV.", "Some polarisation reaches 1 per μm at 1.37 eV, and at 1.77 eV all of them do, a spread of 0.41 eV. By axis, it is first reached at 1.37 eV across c and 1.77 eV along c.", "Up to 8 eV, the mean ε₂, smoothed by 0.1 eV, has a peak of 14 at 3.8 eV.", "Light of 589 nm lies above the direct gap, so the index there is the real part of a complex one, which we haven't tested and which can change fast with the wavelength. The mean index rises by 0.3511 from 656 to 486 nm, for an Abbe number of 7.1, which doesn't count, since the crystal absorbs at or near those wavelengths.", "Sunlight (AM1.5G) offers 53.8 mA/cm² above the band gap of 0.81 eV, of which a film 500 nm thick on a mirror, with no reflection at its front, absorbs 34.5 by direct transitions. With only the radiative loss of a perfect absorber with that gap, a film's efficiency would be 16.4%.", "Without the coupling, by the same functional and shift, absorption would reach 1 per μm at 1.76 eV, which is 0.53 eV above its band gap of 1.23 eV; the spread between polarisations would be 0.52 eV; at 589 nm the absorption would be 4.3 per μm and the index 3.39; a film's efficiency would be 19.8%."]}, "run_times": {"this_property": ["r²SCAN single point, 2 runs (6 atoms): 9 s (75 k-points) and 12 s (192 k-points) on 4 vCPUs (Intel Xeon).", "r²SCAN single point with band energies, 2 runs (6 atoms, 75 k-points): 8 s (bands at 12 k-points) and 22 s (bands at 46 k-points) on 4 vCPUs (Intel Xeon).", "HSE06 single point (6 atoms, 64 k-points): 19 s on 16 vCPUs (Intel Xeon).", "r²SCAN+SOC single point with band energies (6 atoms, 75 k-points, with a search for the band edges over many further k-points): 10 s on 16 vCPUs (Intel Xeon).", "r²SCAN+SOC single point with independent-particle optics (6 atoms, 128 k-points, 8,192-point k-mesh for the optics, 144 bands): 8.7 min on 16 vCPUs (Intel Xeon).", "r²SCAN single point with independent-particle optics (6 atoms, 128 k-points, 8,192-point k-mesh for the optics, 72 bands): 2.0 min on 16 vCPUs (Intel Xeon).", "r²SCAN single point with independent-particle optics (6 atoms, 72 k-points, 72 bands, k·p interpolation between the k-points): 51 s on 4 vCPUs (Intel Xeon).", "Together these used 3.1 vCPU-hours."]}}